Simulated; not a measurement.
{"formula": "NbPd7Pt4", "space_group": "P-1", "property": "relaxed structure and formation energy", "method": {"name": "r²SCAN", "program": "dft", "known_error": "On alloys and other crystals with few anions or none in our tests, it missed measured formation enthalpies by 0.05 eV per atom and volumes by 1.5% on average. Its competing phases and elements may have used any of our builds. Put on one zero, their energies agreed within 0.13 meV per atom in nine of ten, but about one magnetic run in fifty ended in another state."}, "notes": ["A learned potential took the relaxation's first steps, and DFT finished it. No distortion of lower symmetry was looked for, except any that an order of spins or orbitals brings, so the crystal may be unstable against one.", "The values with spin–orbit coupling rest on a further run, with no atom moved. All the others leave it out.", "The hull is built from a list of measured and predicted phases of these elements, in the same method. Most of those were relaxed by a learned potential and then loosely by DFT, which in a few left the potential's cell as it was.", "In our tests the cohesive energies of 22 transition metals missed by 0.4 eV per atom on average, and a compound carries its elements' errors in proportion.", "The states at the Fermi level are averaged over about 0.1 eV.", "A label such as Pd1 counts that element's sites, in the structure's order.", "The formation energy is relative to bcc Nb, fcc Pd (ferromagnetic in r²SCAN, unlike the real metal; the moments lower that metal by about 10 meV per Pd atom) and fcc Pt.", "Our list of phases has no other structure of this formula, so none was compared."], "values": {"formation_energy_eV_per_atom": -0.243, "energy_above_hull_meV_per_atom": 38, "cohesive_energy_eV_per_atom": 5.06, "band_gap_eV": 0.0, "states_at_fermi_level_per_eV_per_atom": 0.96, "unenhanced_sommerfeld_coefficient_mJ_per_K2_per_mol_of_atoms": 2.26, "density_g_per_cm3": 14.76, "volume_Å3_per_atom": 15.17, "magnetic_order": "none", "formation_energy_with_spin_orbit_eV_per_atom": -0.24, "band_gap_with_spin_orbit_eV": 0.0, "states_at_fermi_level_with_spin_orbit_per_eV_per_atom": 0.86, "dimensions_of_bonding": 3, "is_polar": false, "nearest_neighbours_Å": {"Nb–Pt": 2.72, "Pt–Pt": 2.73, "Pd–Pt": 2.74, "Pd–Pd": 2.75}, "neighbours": {"Nb": "4 Pt (2 at 2.72 and 2 at 2.74 Å) and 8 Pd (2 at 2.76, 4 at 2.77 and 2 at 2.78 Å) [cuboctahedron]", "Pd1": "2 Pt at 2.76 Å, 8 Pd at 2.76 to 2.79 Å and 2 Nb at 2.78 Å [cuboctahedron]", "Pd2": "6 Pd at 2.75 to 2.83 Å, 5 Pt at 2.76 to 2.85 Å and 1 Nb at 2.76 Å [cuboctahedron]", "Pd3": "6 Pd at 2.76 to 2.81 Å and 6 Pt at 2.77 to 2.83 Å [cuboctahedron]", "Pd4": "3 Pt (2 at 2.74 and 1 at 2.76 Å), 7 Pd at 2.75 to 2.79 Å and 2 Nb at 2.77 Å [cuboctahedron]", "Pt1": "4 Pt at 2.73 to 2.86 Å, 1 Nb at 2.74 Å and 7 Pd at 2.76 to 2.81 Å [cuboctahedron]", "Pt2": "1 Nb at 2.72 Å, 3 Pt (1 at 2.73, 1 at 2.78 and 1 at 2.86 Å) and 8 Pd at 2.74 to 2.85 Å [cuboctahedron]"}, "lowest_mixture_of_other_formulas": [{"formula": "NbPd4Pt4", "space_group": "I4/mmm", "share_of_atoms": 0.75, "formation_energy_eV_per_atom": -0.375, "structure_is_from": "Alexandria"}, {"formula": "Pd", "share_of_atoms": 0.25}], "energy_above_that_mixture_meV_per_atom": 38}, "structure": {"cell": {"a": 4.793, "b": 5.567, "c": 7.368, "alpha": 67.83, "beta": 89.93, "gamma": 89.94}, "sites": [["Nb", "1a", 0, 0, 0], ["Pd", "1c", 0, 0.5, 0], ["Pd", "2i", 0.1672, 0.5859, 0.329], ["Pd", "2i", 0.3351, 0.6675, 0.6659], ["Pd", "2i", 0.4991, 0.2492, 0.9996], ["Pt", "2i", 0.164, 0.0825, 0.3279], ["Pt", "2i", 0.3291, 0.161, 0.6749]], "relaxed_in": "r²SCAN", "before_relaxation": {"source": "a calculated one from the Alexandria database", "space_group": "P-1", "cell": {"a": 4.835, "b": 5.601, "c": 7.45, "alpha": 68, "beta": 89.97, "gamma": 89.98}, "sites": [["Nb", "1a", 0, 0, 0], ["Pd", "1c", 0, 0.5, 0], ["Pd", "2i", 0.1676, 0.5855, 0.3299], ["Pd", "2i", 0.3351, 0.6682, 0.6657], ["Pd", "2i", 0.499, 0.249, 0.9998], ["Pt", "2i", 0.1639, 0.0819, 0.3284], ["Pt", "2i", 0.3293, 0.1611, 0.6749]]}}, "notes_on_the_results": {"notes": ["No lower state came from starting with parallel or opposed spins."]}, "run_times": {"relaxation_and_ground_state": ["The learned potential PET-MAD, first guess at the structure, which DFT may not use (12 atoms): 13 s on 4 vCPUs (AMD EPYC).", "r²SCAN single point (12 atoms, 48 k-points, spin-polarised): 30 s on 4 vCPUs (AMD EPYC).", "r²SCAN single point, 20 runs: from 7 s (12 atoms, 192 k-points, light settings) to 39 s (24 atoms, 96 k-points, spin-polarised, light settings) on 16 vCPUs, summing to 6.5 min.", "r²SCAN relaxation (12 atoms, 240 k-points, 5 steps): 21 s on 16 vCPUs (AMD EPYC).", "r²SCAN single point with band energies (12 atoms, 240 k-points, bands at 594 k-points): 26 s on 16 vCPUs (AMD EPYC).", "r²SCAN single point with density of states (12 atoms, 120 k-points, 960-point k-mesh for the density of states): 17 s on 16 vCPUs (AMD EPYC).", "r²SCAN+SOC single point with density of states (12 atoms, 120 k-points, 960-point k-mesh for the density of states): 98 s on 16 vCPUs (AMD EPYC).", "Together these used 2.5 vCPU-hours."]}}